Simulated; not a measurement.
{"formula": "In2HfBr6", "space_group": "R-3", "property": "Bader charges", "method": {"name": "r²SCAN+rVV10, with Bader's analysis of the density", "program": "our DFT code", "known_error": "In our tests on over 100 crystals, our DFT code's and VASP's mean charges of an element differed by 0.01 e in the median, and by about 0.3 e at most, in perchlorates, where our DFT code's match a calculation with all the electrons."}, "notes": ["A Bader charge is not an oxidation state: in a salt it's usually smaller, and in an alloy it also counts how the atoms share the space.", "Our own script averages the atoms' charges, and gives any maximum of the density on a bond between two like atoms of a non-metal or metalloid to those atoms.", "The values leave out spin–orbit coupling.", "The remaining notes are on the crystal's structure and ground state.", "The gap of a halide in r²SCAN+rVV10 is typically 25 to 35% too narrow, by our tests."], "caution": "The crystal's structure or ground state is in some doubt; see the notes after the results.", "values": {"mean_charges_e": {"In": 0.78, "Hf": 2.31, "Br": -0.65}, "mean_basin_volumes_Å3": {"In": 30.8, "Hf": 12.4, "Br": 34.9}}, "structure": {"cell": {"a": 7.45, "c": 17.711}, "sites": [["In", "6c", 0, 0, 0.2705], ["Hf", "3a", 0, 0, 0], ["Br", "18f", 0.1044, 0.3254, 0.0837]], "relaxed_in": "r²SCAN+rVV10", "starting_structure": "a calculated one, made by putting other elements into a structure from the Materials Project or the Crystallography Open Database and relaxing it with the learned potential PET-OMat"}, "ground_state": {"method": "r²SCAN+rVV10", "program": "our DFT code", "energy_above_hull_meV_per_atom": 5, "magnetic_order": "none"}, "notes_on_the_results": {"notes": ["The remaining notes are on the crystal's structure and ground state.", "The crystal's relaxation moved far from the starting structure.", "The crystal lies 5 meV per atom above another structure of this formula, one from OQMD in space group P2_1/c."]}, "run_times": {"this_property": ["Our DFT code, r²SCAN+rVV10 single point with Bader charges (9 atoms, 5×5×5 k-mesh): 25 s on 4 vCPUs (Intel Xeon)."]}}